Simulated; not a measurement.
{"what": "The passage of one Sb atom through monolayer 1H-WSe₂ with one Se vacancy in the upper face.", "series": ["Metals through monolayer 1H-WSe₂ with one Se vacancy in the upper face (the metal changes)", "Sb through openings in monolayer 1H-WSe₂ (the opening changes)", "Sb through sheets with one chalcogen vacancy in the upper face (the sheet changes)"], "method": "Plane-wave PAW DFT in our DFT code, with a smooth cutoff about 450 eV, Gaussian smearing of 0.01 eV, a dipole correction and a search for lower electronic states at each minimum and top. Structures, and every value that names no other method, are from r²SCAN+rVV10 on Γ alone, at its own lattice constant. The values of HSE06+rVV10, rev-vdW-DF2, RPBE are single points at those structures, and not their own minima or saddles. HSE06's rVV10 has our DFT code's own fitted damping. RPBE has no dispersion. Each value under energies includes the change that r²SCAN+rVV10 gave on a Γ-centred 3×3 k-mesh. The periodic cell is neutral, with one guest, and the sheet free-standing, with no substrate, metal film or field. Energies are static, with no zero-point or thermal terms, and with collinear spin and no spin–orbit coupling.", "search": "The learned potential PET-MAD-S 1.6 proposed the structures: it dropped the atom on up to ten spots of each face (or of one, where they're alike) and put it at 16 random places in the sheet, all within 2.5 Å of the defect's middle, and relaxed 9 ways through, of which 1 had its minima relaxed in DFT. The minima and tops given here were then relaxed in r²SCAN+rVV10, with every atom free and the cell fixed, the tops by a climbing elastic band. The atom was also dropped into the widest channel in r²SCAN+rVV10 itself. The path is the lowest over all those hops, which may be joined through copies by symmetry. Hops that looked far lower than the highest weren't climbed. No path was tried on which the atom stays behind in place of one of the sheet's, so a lower route may exist.", "lab_check": "The barriers are unchecked, as we found no measured one for a metal's passage through a known opening. Against related measurements, mostly on supported sheets or bulk crystals, r²SCAN+rVV10 missed two of our marks. Taking a top under the free atom's energy plus 0.3 eV as passable, it gave 4 of 5 reported outcomes (3 of them inferred with DFT's help), but not the only one that was blocked, Au at bilayer silica. For K on graphene it gave a binding 46% (0.46 eV) stronger, and a height just over 7% lower, than those on graphite, against marks of 25% and 7%. It met our marks on 6 bond lengths in graphene's holes (1.2% off on average; 4 are EXAFS fits of N-doped carbon powders) and on adatoms' sites and magnetism (5 of 6 right, but not Co's site).", "known_errors": "The search can miss a lower path or minimum. A second one, with other random starts and twice the effort, moved 5 of 58 random cases' barriers by over 0.1 eV: one down by 0.4 eV (53%), and four up by 8 to 14%. Another learned potential led DFT to a barrier over 0.1 eV lower in 2 of 27 (by 4 to 5%), and to such a deeper minimum in 1 of 28 (by 7% of its binding). Cells about twice as large moved 10 barriers by 0.05 eV on average (1.5% of their mean, but 45% of the smallest), and their binding energies by up to 7%, though the cases that depend most on the k-mesh weren't among them. In 4 cases VASP, on the same structures, differed by up to 0.02 eV in the barrier (at most 8%) and up to 0.13 eV in the binding energy (29% of that one).", "definitions": "A minimum counts if the guest has pulled none of the sheet's atoms from its place and lies within 3.3 Å of the defect's axis, or else only where no other was found. A landing is the lowest such one that an atom dropped from that side relaxed into, which can lie within the sheet, or at which the proposed paths stopped at over 2.2 Å from the middle on that side, if the way from there has the same top. A barrier is the path's top over that landing, so it leaves out the energy to get away again afterwards. The binding energy is the free atom's and the empty sheet's, less that of the deepest minimum that counts, which needn't lie on the path. A height is over the sheet's middle plane, as that lies about the atom. The solid metal is rhombohedral Sb.", "empty_sheet": {"cell": "W27Se53", "unstrained_lattice_constant_A": 3.299, "faces_are_alike": false, "widest_straight_channel_radius_to_the_nuclei_A": 1.81, "cell_moment_muB": {"r²SCAN+rVV10": 0.0, "HSE06+rVV10": 0.0, "rev-vdW-DF2": 0.0, "RPBE": 0.0}, "highest_filled_and_lowest_empty_level_from_the_upper_vacuum_eV": {"r²SCAN+rVV10": [-5.37, -4.03], "HSE06+rVV10": [-5.6, -3.85]}, "about": "This is the lowest form that was found from starts near the plain cut. One whose atoms have hopped to other sites could be lower.", "largest_move_as_the_opening_relaxed_A": 0.21}, "free_atom_moment_muB": {"r²SCAN+rVV10": 3.0, "HSE06+rVV10": 3.0, "rev-vdW-DF2": 3.0, "RPBE": 3.0}, "energies": {"barrier_from_above_eV": {"r²SCAN+rVV10": 6.31, "HSE06+rVV10": 6.46, "rev-vdW-DF2": 6.27, "RPBE": 6.29}, "barrier_from_below_eV": {"r²SCAN+rVV10": 3.25, "HSE06+rVV10": 3.01, "rev-vdW-DF2": 3.2, "RPBE": 3.87}, "binding_energy_eV": {"r²SCAN+rVV10": 3.3, "HSE06+rVV10": 3.75, "rev-vdW-DF2": 3.36, "RPBE": 2.35}, "top_over_the_free_atom_eV": {"r²SCAN+rVV10": 3.01, "HSE06+rVV10": 2.71, "rev-vdW-DF2": 2.91, "RPBE": 3.95}, "deepest_minimum_over_the_solid_metal_eV": {"r²SCAN+rVV10": -0.51}, "top_over_the_solid_metal_eV": {"r²SCAN+rVV10": 5.8}, "deepest_minimum_over_an_adatom_on_the_perfect_sheet_eV": {"r²SCAN+rVV10": -3.05, "HSE06+rVV10": -3.44, "rev-vdW-DF2": -3.07, "RPBE": -2.43}, "top_over_an_adatom_on_the_perfect_sheet_eV": {"r²SCAN+rVV10": 3.26, "HSE06+rVV10": 3.02, "rev-vdW-DF2": 3.21, "RPBE": 3.87}}, "rates": {"about": "log₁₀ of the passages a second of an atom at the upper landing, by Arrhenius's law with an assumed, and not calculated, attempt frequency of 10¹³ per second. It leaves out getting away on the far side, and the atom's leaving by easier ways.", "at_100_C": {"r²SCAN+rVV10": -72.2, "HSE06+rVV10": -74.2, "rev-vdW-DF2": -71.7, "RPBE": -72.0, "spread_in_decades": 2.6}, "at_400_C": {"r²SCAN+rVV10": -34.2, "HSE06+rVV10": -35.4, "rev-vdW-DF2": -33.9, "RPBE": -34.1, "spread_in_decades": 1.4}}, "landing_from_above": {"nearest_neighbours_A": {"W": [2.76, 2.77, 2.78]}, "guest_hirshfeld_moment_muB": 0.13, "guest_bader_charge_e": 0.01, "largest_move_of_a_sheet_atom_A": 0.23, "cell_moment_muB": {"r²SCAN+rVV10": 1.0, "HSE06+rVV10": 1.0, "rev-vdW-DF2": 1.0, "RPBE": 1.0}, "highest_filled_and_lowest_empty_level_from_the_upper_vacuum_eV": {"r²SCAN+rVV10": [-5.3, -5.11], "HSE06+rVV10": [-5.52, -5.07]}}, "landing_from_below": {"nearest_neighbours_A": {"Se": [3.69, 3.69, 3.7]}, "guest_hirshfeld_moment_muB": 2.69, "guest_bader_charge_e": 0.04, "largest_move_of_a_sheet_atom_A": 0.01, "cell_moment_muB": {"r²SCAN+rVV10": 3.0, "HSE06+rVV10": 3.0, "rev-vdW-DF2": 3.0, "RPBE": 3.0}, "highest_filled_and_lowest_empty_level_from_the_upper_vacuum_eV": {"r²SCAN+rVV10": [-5.3, -4.04], "HSE06+rVV10": [-5.54, -3.87]}}, "structures": {"about": "Cartesian positions in Å, from r²SCAN+rVV10, of the guest and of 24 of the sheet's atoms about its way.", "cell": [[14.846, 8.572, 0.0], [-14.846, 8.572, 0.0], [0.0, 0.0, 17.0]], "empty": ["W 3.27 -1.89 -0.04", "W 1.53 0.88 -0.10", "Se 3.18 0.00 1.62", "Se 3.28 0.02 -1.70", "W 4.92 0.96 0.00", "W -1.53 0.88 -0.10", "Se 0.00 0.00 -1.87", "W -3.29 3.78 0.00", "Se -1.59 2.75 1.62", "Se -1.66 2.83 -1.70", "W 0.00 3.77 -0.04", "Se 1.59 2.75 1.62", "Se 1.66 2.83 -1.70", "W 3.29 3.78 0.00", "W -1.63 -4.74 0.00", "W -3.27 -1.89 -0.04", "Se -1.59 -2.75 1.62", "Se -1.62 -2.85 -1.70", "W 1.63 -4.74 0.00", "W 0.00 -1.77 -0.10", "Se 1.59 -2.75 1.62", "Se 1.62 -2.85 -1.70", "Se -3.18 0.00 1.62", "Se -3.28 0.02 -1.70"], "landing_from_above": ["Sb 0.01 0.00 2.03", "W 3.31 -1.90 0.01", "W 1.63 0.98 0.02", "Se 3.30 0.01 1.67", "Se 3.29 0.00 -1.65", "W 4.96 0.96 0.00", "W -1.63 0.93 -0.01", "Se 0.01 0.00 -1.65", "W -3.29 3.81 0.00", "Se -1.64 2.85 1.66", "Se -1.64 2.85 -1.66", "W 0.02 3.81 0.00", "Se 1.66 2.88 1.68", "Se 1.66 2.87 -1.67", "W 3.31 3.82 -0.01", "W -1.65 -4.77 -0.01", "W -3.29 -1.91 0.00", "Se -1.67 -2.88 1.68", "Se -1.66 -2.87 -1.68", "W 1.65 -4.77 0.00", "W -0.05 -1.90 0.01", "Se 1.64 -2.86 1.66", "Se 1.64 -2.85 -1.65", "Se -3.29 -0.01 1.66", "Se -3.30 0.00 -1.67"], "landing_from_below": ["Sb 1.83 -1.05 -4.91", "W 3.26 -1.88 -0.04", "W 1.53 0.88 -0.11", "Se 3.18 0.00 1.62", "Se 3.29 0.02 -1.70", "W 4.92 0.96 0.01", "W -1.53 0.89 -0.10", "Se 0.00 0.00 -1.88", "W -3.29 3.79 0.01", "Se -1.59 2.75 1.62", "Se -1.66 2.83 -1.70", "W 0.00 3.77 -0.04", "Se 1.59 2.75 1.62", "Se 1.66 2.83 -1.70", "W 3.29 3.78 0.00", "W -1.63 -4.74 0.00", "W -3.26 -1.88 -0.04", "Se -1.58 -2.75 1.62", "Se -1.62 -2.85 -1.70", "W 1.63 -4.74 0.01", "W 0.00 -1.77 -0.11", "Se 1.59 -2.75 1.62", "Se 1.62 -2.86 -1.70", "Se -3.18 0.00 1.62", "Se -3.28 0.02 -1.70"]}, "run_times": ["relaxation with r²SCAN+rVV10 in our DFT code (3 atoms): 8 s on 8 vCPUs (AMD EPYC).", "starting structures, relaxed by the learned potential PET-MAD-S 1.6 (80 atoms): 46 s on 4 vCPUs (AMD EPYC).", "r²SCAN+rVV10 relaxations in our DFT code, with searches for lower electronic states, 22 runs (80 to 81 atoms): 137 to 653 s each on 16 vCPUs (AMD EPYC, Intel Xeon).", "a search for resting places and paths, by the learned potential PET-MAD-S 1.6 (81 atoms): 786 s on 8 vCPUs (Intel Xeon).", "r²SCAN+rVV10 climbing elastic band in our DFT code, with a search for lower electronic states at its top, 2 runs (81 atoms): 1,645 to 3,175 s each on 16 vCPUs (AMD EPYC, Intel Xeon).", "single points in our DFT code, with searches for lower electronic states, by r²SCAN+rVV10, rev-vdW-DF2, RPBE, 5 runs (1 to 81 atoms): 48 to 3,362 s each on 16 vCPUs (AMD EPYC, Intel Xeon).", "HSE06+rVV10 single point in our DFT code, started from r²SCAN+rVV10's, with searches for lower electronic states, 3 runs (81 atoms): 1,211 to 7,000 s each on 16 vCPUs (AMD EPYC, Intel Xeon).", "single points in our DFT code, with searches for lower electronic states, by r²SCAN+rVV10 (80 atoms): 1,723 s on 16 vCPUs (Intel Xeon).", "HSE06+rVV10 single point in our DFT code, started from r²SCAN+rVV10's, with searches for lower electronic states (1 atoms): 15 s on one H200.", "HSE06+rVV10 single point in our DFT code, started from r²SCAN+rVV10's, with searches for lower electronic states (80 atoms): 42 s on one H100.", "r²SCAN+rVV10 relaxation of the solid metal in our DFT code (2 atoms): 16 s on 8 vCPUs (AMD EPYC)."]}